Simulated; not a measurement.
{"formula": "Rb3UNp2Se6", "space_group": "C2/m", "property": "magnetic ground state among collinear orders", "method": {"name": "r²SCAN+rVV10", "program": "dft", "known_error": "On compounds of Ce, Yb and the actinides in our tests, it told rightly whether a magnet has a net moment or is an antiferromagnet in 29 of 41, and gave moments to 30 of 43 that have no magnetic order."}, "notes": ["The moments are spins alone, and a site's is that within a sphere whose radius is about 0.4 of its atom's shortest bond.", "A label such as Se1 counts that element's sites, in the structure's order.", "The values with spin–orbit coupling rest on a further run, with no atom moved and the spins started along c. All the others leave it out. A small change in an actinide's spin doesn't show that the coupling matters little.", "A partly filled 5f shell has several states in r²SCAN, and a calculation can end in one that is up to 0.1 eV per atom above the lowest, with another gap and another ranking of the magnetic orders.", "The moments on uranium and neptunium are the spins alone, without the orbital moment, which opposes the spin and is usually as large or larger. The real moments on uranium and neptunium, and their order, may be quite different, or they may vanish.", "r²SCAN puts the filled 5f levels of uranium and neptunium too high and the empty ones too low, so the real gap may be much wider than r²SCAN's.", "With spin–orbit coupling a gap in r²SCAN+rVV10 is usually too narrow, so it needn't be nearer the real one than the gap without."], "caution": "Some of these results are doubtful; see the notes after them.", "values": {"magnetic_order": "ferromagnetic", "kind_of_order_is_decided_in_this_method": true, "net_moment_μB_per_formula_unit": 11.0, "magnetisation_T": 0.33, "site_moments_μB": {"U": 2.64, "Np": 3.78, "Se1": -0.04, "Se2": -0.04}, "with_spin_orbit": {"sizes_of_spin_moments_μB": {"U": 2.5, "Np": 3.62}, "net_spin_moment_μB_per_formula_unit": 10.63}, "without_it_on_the_same_k_points": {"sizes_of_spin_moments_μB": {"U": 2.64, "Np": 3.78}, "net_spin_moment_μB_per_formula_unit": 11.0}}, "structure": {"cell": {"a": 7.486, "b": 12.953, "c": 8.299, "beta": 107.41}, "sites": [["Rb", "2a", 0, 0, 0], ["Rb", "4g", 0, 0.333, 0], ["U", "2d", 0, 0.5, 0.5], ["Np", "4h", 0, 0.1669, 0.5], ["Se", "4i", 0.2354, 0, 0.7023], ["Se", "8j", 0.2339, 0.3333, 0.7022]], "relaxed_in": "r²SCAN+rVV10", "starting_structure": "a calculated one from the Alexandria database"}, "ground_state": {"method": "r²SCAN+rVV10", "program": "dft", "energy_above_hull_meV_per_atom": 0}, "notes_on_the_results": {"notes": ["By their coarse meshes of k-points, the list's energies can be several meV off.", "This is the lowest state found from 15 collinear starts. The list's distances and energies, per U or Np atom, are from rougher runs with fewer k-points, on the structure relaxed from parallel spins. With the two compared states relaxed and with the full k-points, the best other state lies 7.6 meV per U or Np atom higher. The list leaves out further states, from +11.2 up."]}}